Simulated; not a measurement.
{"formula": "NdCoC2", "space_group": "Cc", "property": "phonon-limited electrical resistivity", "method": {"name": "An attempt at harmonic phonons and their coupling to the electrons by linear response in r²SCAN, without spin–orbit coupling, and then at the Boltzmann equation, whose result our own script scales to the converged plasma energy", "program": "our DFT code", "known_error": "In our tests it gave 0.35 to 1.6 times the measured resistivities of 37 compounds, and typically 0.85 times, but no crystal in those tests has 4f moments."}, "notes": ["Our DFT code relaxed the crystal again in r²SCAN, where its volume is the same. Linear response gave its harmonic phonons and their coupling to the electrons, on a mesh that stands for a supercell 12 Å wide. The electrons' smearing of 0.4 eV, with which the phonons were calculated, can hide a weak charge-density wave. For the sums over the Fermi surface, the phonons and their coupling were interpolated onto a much denser mesh.", "The 4f moments of Nd, which would scatter the carriers too, are left out.", "The remaining notes are on the crystal's structure and ground state.", "Nd is calculated as trivalent, with its 4f electrons held in the core, so their moment and levels are left out. Its PAW file is pslibrary's, regenerated with an added f projector that was set by agreement with VASP."], "caution": "Some of these results are doubtful; see the notes after them.", "structure": {"cell": {"a": 5.352, "b": 5.358, "c": 7.361, "beta": 101.84}, "sites": [["Nd", "4a", 0, 0.0731, 0], ["Co", "4a", 0.0567, 0.4293, 0.6949], ["C", "4a", 0.3295, 0.1803, 0.7731], ["C", "4a", 0.4828, 0.0757, 0.9268]], "relaxed_in": "r²SCAN", "starting_structure": "a calculated one from the Materials Project"}, "values": {"resistivity_300K_microohm_cm": null}, "ground_state": {"method": "r²SCAN", "program": "our DFT code", "energy_above_hull_meV_per_atom": 0, "magnetic_order_without_4f_moments": "antiferromagnetic", "kind_of_order_is_decided_in_this_method": false}, "notes_on_the_results": {"notes": ["No value is given. The ground state has moments, which a run in PBEsol didn't keep, and this calculation is of the crystal without them.", "It is a semimetal or a poor metal, with a plasma energy of 1.4 eV in r²SCAN, whose few carriers depend too much on the functional and the mesh. The run's numbers follow all the same. They may be far off.", "By the Boltzmann equation, phonons give a perfect crystal 111 μΩ cm at 300 K, as the inverse of its mean conductivity. Its principal values are 81.8 at 12° to a, 88.3 along b and 286 at 24° to c.", "Carriers, in r²SCAN: a plasma energy of 1.37 eV, 0.28 states per eV per atom at the Fermi level, and a root mean square speed of 0.18 × 10⁶ m/s. The plasma energy is a root mean square over directions. Its principal values are 0.845 at 24° to c, 1.54 along b and 1.60 at 12° to a.", "Scattering: λ = 0.28, and λ_tr = 0.25 with each collision counted by how much it turns the current. Half of λ_tr comes from phonons under 26.3 meV. The lifetime, by Drude's formula, is 23.5 fs.", "In μΩ cm, the resistivity is 1207 λ_tr over the square of the plasma energy in eV, times 0.84 for how fully 300 K excites the phonons, and times 0.83 for the rest: the current favours the states that scatter least, and the bands change within kT of the Fermi level. With only the temperature and the phonons' excitation changed, as in Ziman's formula, it rises by 0.430% per K at 300 K, and falls to 10.0 μΩ cm at 77 K, where that formula errs high. Half of the resistivity at 77 K comes from phonons under 20.4 meV.", "The mean free path, weighted by the current, is 5.36 nm. A square wire 8 nm wide along b, the best of three directions at right angles, would have 128 μΩ cm, if its walls scatter every electron diffusely. Wires in other directions may differ: in our two tests on cubic metals, they gave up to 7% more in NiAl, and about twice as much in ReO₃.", "By Drude's formula, the resistivity is scaled from the plasma energy on the Fermi surface's mesh to the converged one. The mean free path isn't scaled, and its change with the mesh isn't given. With an eighth of the points on the mesh for the Fermi surface, the resistivity comes out 1% lower, and the wire's differs by 1%. The full mesh's density of states is within 3% of the converged one. The phonons' own mesh wasn't refined. At q = (0, 0, 0.5), q = (0.5, 0.5, −0.5) and q = (1, 0, −0.5) in the reciprocal axes of the cell that is given, where a distortion would double the primitive cell, the phonons are merely interpolated, so an instability there could be missed.", "The remaining notes are on the crystal's structure and ground state.", "The magnetic order is undecided, since the lowest states are too close to rank with confidence. Only some starts reach its moments, and DFT often gives such a metal moments that the real one lacks, so this one's may not be real. In the real crystal, ordered 4f spins can induce such weak moments, and set their order."]}, "run_times": {"this_property": ["Our DFT code, r²SCAN single point (8 atoms, 96 k-points): 9 s on 4 vCPUs (AMD EPYC).", "Our DFT code, r²SCAN single point (8 atoms, 845 k-points): 12 s on 16 vCPUs (Intel Xeon).", "Our DFT code, r²SCAN relaxation (8 atoms, 392 k-points, 5 steps): 14 s on 16 vCPUs (AMD EPYC).", "Our DFT code, r²SCAN DFPT electron–phonon coupling with its ground state, Boltzmann resistivity and Eliashberg equations (8 atoms, 432 k-points, 16-point q-mesh, 8,192-point fine k- and q-mesh): 23 min on 60 vCPUs (AMD EPYC).", "Together these used 23 vCPU-hours."]}}